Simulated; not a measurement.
{"formula": "RbKSn2As2", "space_group": "P3m1", "property": "electric field gradients and quadrupole couplings", "method": {"name": "r²SCAN+rVV10", "program": "dft", "known_error": "In our tests on 74 crystals, 83 quadrupole couplings of various elements lay typically 10% from the measured ones, and within 25% four times in five, though small ones can be far off."}, "notes": ["The gradients are for atoms at rest. Vzz is the tensor's principal value of largest size. A coupling is the size of eQVzz/h, for the isotope's tabulated quadrupole moment Q (Stone, IAEA, INDC(NDS)-0833, 2021). A site's number counts its element's sites in the structure's order.", "Spin–orbit coupling is left out, which can move the gradients at and beside Sn. In our tests it moved some heavy elements' by next to nothing, and Bi's in Bi₂Se₃ by over half."], "caution": "The crystal's structure or ground state is in some doubt; see the notes after the results.", "structure": {"cell": {"a": 4.133, "c": 12.972}, "sites": [["Rb", "1a", 0, 0, 0], ["K", "1b", "1/3", "2/3", 0.5003], ["Sn", "1c", "2/3", "1/3", 0.2255], ["Sn", "1c", "2/3", "1/3", 0.7127], ["As", "1a", 0, 0, 0.3268], ["As", "1b", "1/3", "2/3", 0.8137]], "relaxed_in": "r²SCAN+rVV10", "starting_structure": "a calculated one from the Open Quantum Materials Database"}, "values": {"sites": {"Rb": {"Vzz_1e21_V_per_m2": -4.42, "asymmetry": 0.0, "isotope": "87Rb", "quadrupole_coupling_size_MHz": 14.3, "highest_NQR_line_MHz": 7.13}, "K": {"Vzz_1e21_V_per_m2": -0.95, "asymmetry": 0.0, "isotope": "39K", "quadrupole_coupling_size_MHz": 1.39, "highest_NQR_line_MHz": 0.696}, "Sn1": {"Vzz_1e21_V_per_m2": -16.8, "asymmetry": 0.0}, "Sn2": {"Vzz_1e21_V_per_m2": -16.7, "asymmetry": 0.0}, "As1": {"Vzz_1e21_V_per_m2": -8.15, "asymmetry": 0.0, "Vzz_axis": "along c", "isotope": "75As", "quadrupole_coupling_size_MHz": 61.3, "highest_NQR_line_MHz": 30.7}, "As2": {"Vzz_1e21_V_per_m2": -8.29, "asymmetry": 0.0, "Vzz_axis": "along c", "isotope": "75As", "quadrupole_coupling_size_MHz": 62.3, "highest_NQR_line_MHz": 31.2}}}, "ground_state": {"method": "r²SCAN+rVV10", "program": "dft", "energy_above_hull_meV_per_atom": 0, "magnetic_order": "none"}, "notes_on_the_results": {"notes": ["By Löwdin's projections, As1's p orbital along the axis of Vzz holds 1.44 electrons, and the two across it 1.21 each on average; As2's p orbital along the axis of Vzz holds 1.44 electrons, and the two across it 1.21 each on average. These counts move charge from anions to cations, so they compare only between sites with like neighbours, and to about 0.03 electron. In our tests such counts followed large changes of a gradient, but not always those of about 10%.", "The remaining notes are on the crystal's structure and ground state.", "At its size, the gap in r²SCAN+rVV10 is typically 20 to 40% too narrow, by our tests, and can be under half the real one."]}, "run_times": {"this_property": ["r²SCAN+rVV10 single point with electric field gradients (6 atoms, 225 k-points): 29 s on 4 vCPUs (Intel Xeon).", "r²SCAN+rVV10 single point (6 atoms, 225 k-points): 31 s on 4 vCPUs (Intel Xeon).", "Together these used 4.0 vCPU-minutes."]}}